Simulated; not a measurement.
{"formula": "CaPd5Ge2", "space_group": "Immm", "property": "optical response and colour of a metal", "method": {"name": "r²SCAN", "program": "dft", "known_error": "In our tests on 21 metals, its reflectance near 633 nm missed the measured one by 4 percentage points in the median, but by 19 to 28 in copper, TiN and AuAl₂, and in an earlier test by 38 in VN."}, "notes": ["The spectrum is that of independent particles, without local fields or spin–orbit coupling. The free electrons' damping isn't calculated, but taken as 0.1 eV. The transitions between bands are smeared by 0.1 eV, and their lifetimes, which would smooth peaks and dips, are left out.", "A reflectance is a flat surface's at normal incidence, and the colour is that of its mirror reflection in daylight. They and ε are means over polarisations. The film is free-standing and has that mean ε, and the sunlight is AM1.5G. The sphere is far smaller than the wavelength, and a value for a range is a mean over photon energy.", "The lowest plasmon is taken as the first energy at which ε₁ rises through zero with an ε₂ under 2, or under 5 if that zero is sharp. The strongest peak of energy loss can lie far higher. Over 8 eV ε₁ often grazes zero, so the plasmon can be many eV wide, and another zero could have counted. Its energy hasn't been tested against measurement."], "structure": {"cell": {"a": 3.887, "b": 7.158, "c": 9.944}, "sites": [["Ca", "2a", 0, 0, 0], ["Pd", "2d", 0.5, 0, 0.5], ["Pd", "8l", 0, 0.196, 0.3527], ["Ge", "4j", 0.5, 0, 0.2544]], "relaxed_in": "r²SCAN", "starting_structure": "a calculated one from the Alexandria database"}, "values": {"unscreened_plasma_energy_of_free_electrons_eV": 4.29, "least_unscreened_plasma_energy_over_polarisations_eV": 3.15, "polarisation_of_plasmon_and_onset": "along b", "lowest_plasmon_eV": 13.6, "interband_onset_eV": null, "reflectance_percent": {"450 nm": 54, "550 nm": 59, "633 nm": 58, "650 nm": 59}, "permittivity_at_633_nm": {"ε1": -4.7, "ε2": 18}, "interband_ε2": {"0.5 eV": 49, "0.75 eV": 44, "1 eV": 35, "1.25 eV": 30, "1.5 eV": 27, "2 eV": 18, "3 eV": 9.2, "5 eV": 5.1}, "plasmonic_quality_−ε1/ε2_at_633_nm": 0.26, "colour_CIELAB": {"L*": 81, "a*": -2, "b*": 3, "C*": 4}, "sunlight_absorbed_by_an_opaque_piece_percent": 38, "daylight_through_a_10_nm_film_percent": 25, "width_of_hyperbolic_range_eV": 0.0, "absorption_of_a_small_sphere_in_water_um2_per_um3": {"400 to 700 nm": 21, "700 to 1350 nm": 5.0}, "mean_interband_ε2_from_800_to_2500_nm": 36}, "ground_state": {"method": "r²SCAN", "program": "dft", "energy_above_hull_meV_per_atom": 28, "magnetic_order": "none"}, "notes_on_the_results": {"notes": ["The free electrons' plasma energy is 4.29 eV (3.2 along a, 5.8 along b and 3.5 along c). The plasmon is given for light polarised along b, where the crystal conducts best. That polarisation's ε₁ first rises through zero at 5.75 eV, but with an ε₂ of 4.2 that is too damped to count as a plasmon. With such a loss a zero counts only if its width is under a fifth of its energy, and this one's width is 3.55 eV. The lowest zero that is sharp, or has little loss, is the plasmon at 13.60 eV.", "For light polarised along b, the ε₂ of the transitions between bands is already over 1 at 0.3 eV, the lowest energy that is looked at, so no onset is given. A clear window, in which it stays under 1 just above the plasmon, is looked for only where the plasmon lies under 5 eV.", "At 633 nm, depending on the polarisation, it reflects 58% along a, 57% along b and 60% along c, a contrast of 3 points.", "The absorption of a small sphere of it in water has no strong, clear peak between 0.5 and 5 eV, but rises to 75 μm² per μm³ by 5 eV. The sphere's plasmon needs ε₁ near −3.5 and a small ε₂.", "From 4.87 eV to 6.07 eV, ε₁ is negative for one polarisation and positive for another, and that is the widest of several such stretches. But to count as hyperbolic it has to be larger in size than ε₂ in both, and no such range is 0.05 eV wide. Within that stretch it comes nearest at 5.12 eV, where ε is −0.46 + 5.6i along a, −0.58 + 4.7i along b and 0.42 + 5.0i along c."]}, "run_times": {"this_property": ["r²SCAN single point with independent-particle optics (8 atoms, 540 k-points, 72 empty bands, k·p interpolation between the k-points): 53 min on 4 vCPUs (AMD EPYC)."]}}